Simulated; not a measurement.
{"formula": "Pb3CdF8", "space_group": "Pm-3m", "property": "Bader charges", "method": {"name": "r²SCAN, with Bader's analysis of the density", "program": "our DFT code", "known_error": "In our tests on over 100 crystals, our DFT code's and VASP's mean charges of an element differed by 0.01 e in the median, and by about 0.3 e at most, in perchlorates, where our DFT code's match a calculation with all the electrons."}, "notes": ["A Bader charge is not an oxidation state: in a salt it's usually smaller, and in an alloy it also counts how the atoms share the space.", "Our own script averages the atoms' charges, and gives any maximum of the density on a bond between two like atoms of a non-metal or metalloid to those atoms.", "The values leave out spin–orbit coupling.", "The remaining notes are on the crystal's structure and ground state.", "Without spin–orbit coupling, the gap in r²SCAN of a halide of Tl or Pb is typically about 10% too narrow.", "With spin–orbit coupling a gap in r²SCAN is usually too narrow, so it needn't be nearer the real one than the gap without."], "structure": {"cell": {"a": 5.782}, "sites": [["Pb", "3c", 0, 0.5, 0.5], ["Cd", "1a", 0, 0, 0], ["F", "8g", 0.2386, 0.2386, 0.2386]], "relaxed_in": "r²SCAN", "starting_structure": "a calculated one from the Alexandria database"}, "values": {"mean_charges_e": {"Pb": 1.62, "Cd": 1.54, "F": -0.8}, "mean_basin_volumes_Å3": {"Pb": 20.6, "Cd": 14.5, "F": 14.4}}, "ground_state": {"method": "r²SCAN", "program": "our DFT code", "energy_above_hull_meV_per_atom": 14, "magnetic_order": "none"}, "run_times": {"this_property": ["Our DFT code, r²SCAN single point with Bader charges (12 atoms, 256 k-points): 9 s on 4 vCPUs (Intel Xeon)."]}}